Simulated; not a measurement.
{"formula": "YAg3", "space_group": "Pm-3n", "property": "Bader charges", "method": {"name": "r²SCAN, with Bader's analysis of the density", "program": "our DFT code", "known_error": "In our tests on over 100 crystals, our DFT code's and VASP's mean charges of an element differed by 0.01 e in the median, and by about 0.3 e at most, in perchlorates, where our DFT code's match a calculation with all the electrons."}, "notes": ["A Bader charge is not an oxidation state: in a salt it's usually smaller, and in an alloy it also counts how the atoms share the space.", "Our own script averages the atoms' charges, and gives any maximum of the density on a bond between two like atoms of a non-metal or metalloid to those atoms.", "Electrons between the atoms, as in an electride, count as an atom's unless the density has a maximum there."], "values": {"mean_charges_e": {"Y": 1.7, "Ag": -0.57}, "mean_basin_volumes_Å3": {"Y": 15.1, "Ag": 21.7}}, "structure": {"cell": {"a": 5.43}, "sites": [["Y", "2a", 0, 0, 0], ["Ag", "6c", 0.25, 0, 0.5]], "relaxed_in": "r²SCAN", "starting_structure": "a calculated one from the Alexandria database"}, "ground_state": {"method": "r²SCAN", "program": "our DFT code", "energy_above_hull_meV_per_atom": 29, "magnetic_order": "none"}, "notes_on_the_results": {"notes": ["The remaining notes are on the crystal's structure and ground state.", "Another structure of this formula, one built by analogy with a form of YAu₃, in space group Pmmn, lies 17 meV per atom below the crystal."]}, "run_times": {"this_property": ["Our DFT code, r²SCAN single point with Bader charges (8 atoms, 9×9×9 k-mesh): 14 s on 4 vCPUs (Intel Xeon)."]}}